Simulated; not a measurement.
{"formula": "VSe2F5", "space_group": "P-1", "property": "refractive index and optical absorption", "method": {"name": "r²SCAN+U+rVV10 by independent particles, moved to HSE06's gap, without excitons, local fields, phonons or spin–orbit coupling", "program": "dft", "known_error": "We have no test on magnets, and in our tests on 54 other crystals with direct gaps over 1.2 eV, it missed the refractive index measured below the gap by 3% on average."}, "notes": ["Those differ slightly, which adds to the error of any difference between the runs, and can by itself fail a check.", "HSE06 can hold up moments and open a false gap in a compound that is really a metal, as many with one d electron or a mixed valence are.", "The onsets share the error of HSE06's gap. In our tests on 44 magnetic insulators of 3d metals, HSE06 missed the measured gap, mostly an edge of absorption, by 0.7 eV on average, and was usually too wide.", "The remaining notes are on the crystal's structure and ground state.", "The crystal's structure is within 0.1 Å of space group C2/m.", "In our tests on five chlorides and bromides, the gap in r²SCAN with a U was up to 1.5 eV too narrow. We have tested no fluoride, whose gap may be several eV too narrow.", "r²SCAN+U+rVV10 can choose the wrong magnetic order, or give one to a crystal that really has none.", "A U can give moments to a compound with one d electron that really has none, as it does the metal SrVO₃, and VO₂, whose ions really pair."], "caution": "Some of these results are doubtful; see the notes after them.", "structure": {"cell": {"a": 3.729, "b": 5.662, "c": 6.331, "alpha": 91.44, "beta": 90.23, "gamma": 109.06}, "sites": [["V", "1a", 0, 0, 0], ["Se", "2i", 0.318, 0.6338, 0.5438], ["F", "1d", 0.5, 0, 0], ["F", "2i", 0.1595, 0.3214, 0.954], ["F", "2i", 0.0345, 0.0676, 0.293]], "relaxed_in": "r²SCAN+U+rVV10 (U = 1 eV on V)", "starting_structure": "a calculated one from the Alexandria database"}, "values": {"refractive_index_at_long_wavelengths": 3.02, "electronic_permittivity": 11.0, "refractive_index_at_589_nm": 1.47, "refractive_index_at_589_nm_by_polarisation": {"along a": 0.15, "at 16° from c": 1.79, "at 27° from b": 2.47}, "birefringence_at_long_wavelengths": 3.162, "birefringence_at_589_nm": 2.323, "abbe_number": null, "onset_of_direct_absorption_at_1_per_μm_eV": 1.0, "onset_above_band_gap_eV": 0.14, "onset_of_direct_absorption_at_10_per_μm_eV": 1.0, "direct_absorption_at_589_nm_per_μm": 12, "efficiency_of_an_ideal_solar_cell_0.5_μm_thick_by_direct_absorption_percent": 25.4}, "ground_state": {"method": "r²SCAN+U+rVV10", "program": "dft", "energy_above_hull_meV_per_atom": 81, "magnetic_order": "antiferromagnetic"}, "notes_on_the_results": {"notes": ["Every transition is moved up by 0.69 eV, which makes the least direct gap 1.00 eV, as in HSE06. The band gap in HSE06 is 0.86 eV, and without phonons nothing is absorbed between the two.", "The transition across r²SCAN+U+rVV10's least direct gap is weak: its Kane energy 2|p|²/m is 0.44 eV, as a mean over polarisations. No transition at that point up to 3.0 eV higher has a mean Kane energy of 1 eV. But absorption is strong just above that gap, so the transition across the least direct gap doesn't describe the edge.", "Some polarisation reaches 1 per μm at 1.00 eV, and at 1.41 eV all of them do, a spread of 0.40 eV. The first polarisation lies along a and the last at 43° from b, 89° apart.", "Up to 8 eV, the mean ε₂, smoothed, has peaks of 33 at 1.1 eV and 7.5 at 5.5 eV.", "Light of 589 nm lies above the direct gap, so the index there is the real part of a complex one, which we haven't tested and which can change fast with the wavelength. The mean index rises by 0.3743 from 656 to 486 nm, for an Abbe number of 1.3, which doesn't count, since the crystal absorbs at or near those wavelengths.", "The mean indices, the absorption, its onsets and the efficiency are from n and k averaged over the three principal polarisations, whose permittivities are the eigenvalues of the complex tensor. The electronic permittivity is the mean of those eigenvalues in the static limit, and so needn't be the mean index squared. At 589 nm the three polarisations have indices of 0.15, 1.79 and 2.47, and coefficients 4πk/λ of 34, 0.49 and 1.7 per μm. The onsets that are given for single polarisations are for linear ones, which needn't be these. Where the polarisations differ much, a real film or powder can be far from their mean, depending on its grains' size and orientation. For the first polarisation, ε₁ is negative, and a flat face would reflect 85% of the light, so the coefficient says how fast light dies away inside the crystal, and not how much of a beam is absorbed. Strong transitions at lower photon energies push at least one polarisation's ε₁ near or below zero there. Local fields and those transitions' lifetimes would move and weaken that resonance, so the values at this wavelength are only rough.", "Sunlight (AM1.5G) offers 52.1 mA/cm² above the band gap of 0.86 eV, of which a film 500 nm thick on a mirror, with no reflection at its front, absorbs 48.0 by direct transitions. With only the radiative loss of a perfect absorber with that gap, a film's efficiency would be 25.4%. That is as uncertain as the absorption near the edge.", "The shift exceeds the gap that it corrects, so the strength of the absorption near the edge is uncertain. Where that absorption is strong, the index is uncertain too, even at long wavelengths. A first run for the transitions at the least direct gap, which isn't listed, settled in another electronic state. It was repeated from the ground state's saved density, and its time includes finding that density again. That density is from an SCF without the optical output, with a smearing of 0.05 eV, starting moments of up to 0.80 μB (the ground state's reach 0.75) and the setting algorithm: direct_min, after 3 other starts had missed the state. The listed iterations are the optical run's alone. In a magnet one shift for all transitions is crude, and those within an ion's own shell, which colour many such crystals, are missing. Local fields would lower the index and the absorption most for light polarised perpendicular to its chains.", "The remaining notes are on the crystal's structure and ground state.", "The crystal's relaxation moved far from the starting structure."]}, "run_times": {"this_property": ["HSE06 single point with band energies (16 atoms, 36 k-points, bands at 9 k-points, spin-polarised): 72 s on 16 vCPUs (AMD EPYC).", "PBEsol+U single point, 2 runs (16 atoms, 12 k-points, spin-polarised): 12 to 14 s each on 4 vCPUs (AMD EPYC).", "PBEsol+U search for the lowest filling of the orbitals (16 atoms, 12 k-points, spin-polarised, light settings): 1.9 min on 4 vCPUs (AMD EPYC).", "HSE06 single point with band energies (16 atoms, 36 k-points, bands at 9 k-points, spin-polarised): 6.6 min on 16 vCPUs (AMD EPYC).", "r²SCAN+U+rVV10 single point with independent-particle optics, stopped by an error, 2 runs (16 atoms, 384 k-points, 63 empty bands, spin-polarised): 2.0 to 2.2 min each on 16 vCPUs (AMD EPYC).", "r²SCAN+U+rVV10 single point with independent-particle optics (16 atoms, 384 k-points, 63 empty bands, spin-polarised): 1.7 h on 32 vCPUs (AMD EPYC).", "r²SCAN+U+rVV10 single point with independent-particle optics (16 atoms, 384 k-points, 1 k-point for the optics, 30 empty bands, spin-polarised): 16 min on 16 vCPUs (Intel Xeon).", "Together these used 61 vCPU-hours."]}}